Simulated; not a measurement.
{"property": "hyperfine couplings of a paramagnetic defect, as ESR and ENDOR would see them", "host": "α-quartz SiO₂", "formula": "SiO2", "defect": "Ge on a site of Si next to Hf on a site of Si", "symbol": "Ge_Si–Hf_Si", "charge": -1, "spin_S": "1/2", "method": "Every coupling is calculated by DFT, and not measured, in the plane-wave PAW program VASP 6.6.1 (a patched build), with the tensors as in Szász, Hornos, Marsman and Gali (Phys. Rev. B 88, 075202). Each is under its method's name: the screened hybrid HSE06; DD-PBE0, an unscreened hybrid with a share of 1/ε∞ = 0.417 of exact exchange (with ε∞ from r²SCAN in our DFT code); the meta-GGA r²SCAN; or the GGA PBEsol. With less exact exchange a trapped carrier tends to spread further. The cell has 144 sites, on r²SCAN's lattice from our DFT code, with the Γ point alone, a cutoff of 400 eV and the PAW files Ge_d_GW, Hf_sv, O and Si_GW. The starting structure and the spin came from an earlier search over sites, shapes and spins, in r²SCAN and HSE06 in our DFT code. HSE06 relaxed it at that spin, aiming at forces under 0.05 eV/Å. Each method was then made self-consistent at that one structure and spin, from HSE06's orbitals. The contact term includes VASP's perturbative term for the core's polarisation at O, which VASP finds with a GGA's potential in every method. It leaves out the frozen core's polarisation at Ge, Hf and Si. No quadrupole coupling is given for Hf, as the field gradient there depends too much on the PAW file or on spin–orbit coupling. The calculation is scalar-relativistic, with no spin–orbit coupling, and so has no g shift and no orbital term. It has no vibrations either. Nuclear spins, moments and abundances are from EasySpin's table, after Stone (IAEA INDC(NDS)-0658 and 0650).", "lab_check": "For nuclei other than transition-metal guests' own, the method passed its check against 73 measured couplings of 45 centres: HSE06's median error in a coupling's size was 7%, with 65 within 30%. DD-PBE0's was 7%, r²SCAN's 10% and PBEsol's 19%. HSE06's median error in 16 measured quadrupole couplings' sizes was 8%, and 58 of 71 centres had the point group of their source's model. Signs weren't checked, and many of the measured values were read from abstracts or from others' tables. Another 8 measured centres have no finished calculation.", "known_error": "In tests in HSE06 on a few centres, the largest coupling of the atom with the most spin changed by up to 7% in a cell twice as large (5 centres, in SiC, AlN, Si₃N₄ and HfO₂), by up to 3% with a higher cutoff and finer grids (9 centres), and by under 1% when relaxed further (10). In the first two of those tests, weaker couplings changed by up to 11% and 6%. All of those were at the Γ point. For five more centres in smaller cells of InGaZnO₄, In₂O₃ and ZnO, three of them at a mean-value point, the higher cutoff and finer grids changed none by over 4%. In narrower gaps the spin reaches further, and the errors are larger: for Se⁺ in Si, in PBEsol, 512 sites on a mesh changed the nearest Si's coupling by about 20%, and a weaker one by over a factor of two. Each PAW file was tested on a few small radicals or free ions, against all-electron X2C in PySCF in the same functional, with the coupling's operator by our own code. Each isotope below has VASP's error in a for the worst test with s-like spin, and for the worst with pure p or d spin, whose a comes from polarisation alone, where there was such a test. Those errors are percentages of the all-electron HSE06 value, and a positive one lies on the side away from zero. With p or d spin, much of r²SCAN's and PBEsol's difference from HSE06 in a is this error in the core's treatment, so b and the atoms' spins compare the functionals more fairly. The field gradients weren't tested in that way. Quadrupole couplings of B, Zn, Ga, Ge and In may be somewhat off. Searching 61 defects again, with three times the random moves, found a lower state at 7 of their 183 stable charges (4%).", "definitions": "Couplings are for H = S·A·I, with the state's whole spin S, and include the sign of the isotope's magnetic moment. The isotropic part a is the contact term. The axial part b is half of the dipolar principal value of largest size, so an axial tensor has a + 2b along its axis and a − b across it. At g = 2, 28.0 MHz splits a line by 1 mT. Vzz is the electric field gradient's principal value of largest size, and η is |Vxx − Vyy|/|Vzz|. In the methods other than HSE06, b and Vzz are from the principal values whose axes lie nearest to HSE06's. An atom's spin is the net spin, in electrons, of all the space that is nearer to it than to any other atom, so a vacancy's is shared among its neighbours. The parts by angular momentum are those within its PAW sphere, which misses much of a diffuse orbital and can take in some of a neighbour's. Places are in Å from the defect's middle. They and the axes are in the Cartesian frame of the primitive cell below. A small v is a vacancy.", "notes": ["The search met a lower state, at this charge or another, in which the host had rearranged further or another defect had formed. That state wasn't taken as a start."], "structure_in_HSE06": {"in_words": "One Ge lies 0.59 Å from a 4-fold site of Si, with 4 O at 1.79 to 1.96 Å. One Hf lies 0.44 Å from a 4-fold site of Si, with 5 O at 1.92 to 2.55 Å. Those two atoms are 3.14 Å apart.", "atoms_as_element_x_y_z_spin": ["Ge -0.42 1.27 0.82 0.54", "Hf 0.42 -1.27 -0.82 0.00", "O -0.77 0.21 -0.59 0.03", "O -1.33 0.36 2.09 0.05", "O -1.67 2.52 0.32 0.13", "O 1.63 -0.87 -2.27 0.00", "O 1.45 -2.31 0.45 0.00", "O -0.59 -2.67 -1.74 0.00", "O 1.26 0.28 1.02 0.15"]}, "spin_on_all_atoms_by_element": {"HSE06": {"Ge": 0.54, "Hf": 0.0, "O": 0.44, "Si": 0.02}, "DD-PBE0": {"Ge": 0.56, "Hf": 0.0, "O": 0.43, "Si": 0.02}, "r²SCAN": {"Ge": 0.53, "Hf": 0.0, "O": 0.45, "Si": 0.02}, "PBEsol": {"Ge": 0.49, "Hf": 0.0, "O": 0.47, "Si": 0.03}}, "isotopes": {"⁷³Ge": {"I": "9/2", "γ/2π_MHz/T": -1.49, "Q_barn": -0.19, "natural_abundance_percent": 7.73, "tests_on_radicals": {"with s-like spin": {"all_electron_a_in_HSE06_MHz": -209, "VASP's_error_percent": {"HSE06": -3, "r²SCAN": -4, "PBEsol": 0}}, "with pure p spin": {"all_electron_a_in_HSE06_MHz": -60.2, "VASP's_error_percent": {"HSE06": -12, "r²SCAN": -18, "PBEsol": 1}}, "VASP's_error_in_b_in_HSE06_percent": -1}}, "¹⁷⁷Hf": {"I": "7/2", "γ/2π_MHz/T": 1.728, "Q_barn": 3.37, "natural_abundance_percent": 18.6, "tests_on_radicals": {"with pure d spin": "none", "with s-like spin": {"all_electron_a_in_HSE06_MHz": 511, "VASP's_error_percent": {"HSE06": 10, "r²SCAN": 10, "PBEsol": 12}}, "VASP's_error_in_b_in_HSE06_percent": -7}}, "¹⁷O": {"I": "5/2", "γ/2π_MHz/T": -5.774, "Q_barn": -0.0256, "natural_abundance_percent": 0.038, "tests_on_radicals": {"with s-like spin": {"all_electron_a_in_HSE06_MHz": -275, "VASP's_error_percent": {"HSE06": 3, "r²SCAN": 15, "PBEsol": 6}}, "with pure p spin": {"all_electron_a_in_HSE06_MHz": -58.8, "VASP's_error_percent": {"HSE06": 5, "r²SCAN": 69, "PBEsol": 19}}, "VASP's_error_in_b_in_HSE06_percent": 2}}, "²⁹Si": {"I": "1/2", "γ/2π_MHz/T": -8.465, "natural_abundance_percent": 4.6832, "tests_on_radicals": {"with s-like spin": {"all_electron_a_in_HSE06_MHz": -416, "VASP's_error_percent": {"HSE06": 1, "r²SCAN": -5, "PBEsol": 2}}, "with pure p spin": {"all_electron_a_in_HSE06_MHz": -145, "VASP's_error_percent": {"HSE06": 3, "r²SCAN": -15, "PBEsol": 8}}, "VASP's_error_in_b_in_HSE06_percent": -1}}}, "about_the_shells": "No symmetry was imposed on the runs. The approximate point group has those of the crystal's operations that keep the nearby atoms within 0.07 Å (0.2 Å in a flexible network, if its bonds match), and the main spins and their couplings within 15%, in HSE06 or on a mesh if one was run. Spins and tensors are averaged over it, since the supercell and its k-point often have less symmetry than the defect. Where they split like nuclei by more than that, the group found is too low. A shell is the nuclei of one element that lie about as far from the defect's middle and whose principal values match within about 5% of the largest, by symmetry or by chance. Its values are their mean, and its place, neighbours and axis are those of one of them. Only the defect's own atoms, those with the most spin and the most strongly coupled are given, and none that lies nearly as close to the defect's image in the next cell. The values are for one frozen structure, whose spin can be gathered on fewer atoms than ESR finds. A real centre that hops or tunnels between like distortions shows their average, and one on another of the host's sites may differ.", "approximate_point_group": "C1", "shells": [{"nucleus": "⁷³Ge", "count": 1, "role": "the defect's own and the one with the most spin in HSE06", "place_Å": "-0.42 1.27 0.82", "neighbours": "4 O at 1.79 to 1.96 Å", "spin_on_each_atom": {"HSE06": 0.537, "DD-PBE0": 0.555, "r²SCAN": 0.528, "PBEsol": 0.494}, "spin_in_its_sphere_in_HSE06": {"s": 0.218, "p": 0.142, "d": 0.011}, "isotropic_a_MHz": {"HSE06": -785, "DD-PBE0": -808, "r²SCAN": -769, "PBEsol": -739}, "axial_b_MHz": {"HSE06": -16.9, "DD-PBE0": -18.1, "r²SCAN": -16.4, "PBEsol": -14.5}, "principal_values_in_HSE06_MHz": [-818, -769, -767], "axis_of_b_in_HSE06": "0.65 0.71 0.27", "quadrupole_coupling_eQVzz/h_MHz": {"HSE06": 41.5, "DD-PBE0": 45.7, "r²SCAN": 40.5, "PBEsol": 33.6}, "η_in_HSE06": 0.46}, {"nucleus": "¹⁷⁷Hf", "count": 1, "role": "the defect's own", "place_Å": "0.42 -1.27 -0.82", "from_the_nearest_atom_with_the_most_spin_Å": 3.14, "neighbours": "5 O at 1.92 to 2.55 Å", "spin_on_each_atom": {"HSE06": 0.002, "DD-PBE0": 0.001, "r²SCAN": 0.002, "PBEsol": 0.004}, "spin_in_its_sphere_in_HSE06": {"d": 0.001}, "isotropic_a_MHz": {"HSE06": 3.75, "DD-PBE0": 2.37, "r²SCAN": 4.49, "PBEsol": 7.18}, "axial_b_MHz": {"HSE06": 0.25, "DD-PBE0": 0.22, "r²SCAN": 0.26, "PBEsol": 0.31}, "principal_values_in_HSE06_MHz": [4.24, 3.7, 3.31], "axis_of_b_in_HSE06": "0.73 -0.65 -0.20"}, {"nucleus": "¹⁷O", "count": 1, "place_Å": "1.26 0.28 1.02", "from_the_nearest_atom_with_the_most_spin_Å": 1.96, "neighbours": "1 Si at 1.61 Å, 1 Ge at 1.96 Å and 1 Hf at 2.55 Å", "spin_on_each_atom": {"HSE06": 0.155, "DD-PBE0": 0.152, "r²SCAN": 0.158, "PBEsol": 0.159}, "spin_in_its_sphere_in_HSE06": {"s": 0.015, "p": 0.117}, "isotropic_a_MHz": {"HSE06": -132, "DD-PBE0": -139, "r²SCAN": -138, "PBEsol": -123}, "core's_part_of_a_in_HSE06_MHz": 18.5, "axial_b_MHz": {"HSE06": -24.1, "DD-PBE0": -24.0, "r²SCAN": -24.9, "PBEsol": -23.7}, "principal_values_in_HSE06_MHz": [-180, -108, -107], "axis_of_b_in_HSE06": "-0.58 0.81 0.05", "quadrupole_coupling_eQVzz/h_MHz": {"HSE06": 3.98, "DD-PBE0": 4.0, "r²SCAN": 3.85, "PBEsol": 3.87}, "η_in_HSE06": 0.78}, {"nucleus": "¹⁷O", "count": 1, "place_Å": "-1.67 2.52 0.32", "from_the_nearest_atom_with_the_most_spin_Å": 1.83, "neighbours": "1 Si at 1.59 Å and 1 Ge at 1.83 Å", "spin_on_each_atom": {"HSE06": 0.13, "DD-PBE0": 0.128, "r²SCAN": 0.133, "PBEsol": 0.134}, "spin_in_its_sphere_in_HSE06": {"s": 0.016, "p": 0.097}, "isotropic_a_MHz": {"HSE06": -139, "DD-PBE0": -144, "r²SCAN": -144, "PBEsol": -131}, "core's_part_of_a_in_HSE06_MHz": 14.7, "axial_b_MHz": {"HSE06": -20.2, "DD-PBE0": -20.0, "r²SCAN": -20.8, "PBEsol": -19.9}, "principal_values_in_HSE06_MHz": [-179, -119, -119], "axis_of_b_in_HSE06": "0.93 -0.32 0.21", "quadrupole_coupling_eQVzz/h_MHz": {"HSE06": -4.62, "DD-PBE0": -4.67, "r²SCAN": -4.43, "PBEsol": -4.43}, "η_in_HSE06": 0.6}, {"nucleus": "¹⁷O", "count": 1, "place_Å": "-1.33 0.36 2.09", "from_the_nearest_atom_with_the_most_spin_Å": 1.81, "neighbours": "1 Si at 1.59 Å and 1 Ge at 1.81 Å", "spin_on_each_atom": {"HSE06": 0.045, "DD-PBE0": 0.043, "r²SCAN": 0.045, "PBEsol": 0.05}, "spin_in_its_sphere_in_HSE06": {"s": 0.006, "p": 0.032}, "isotropic_a_MHz": {"HSE06": -52.2, "DD-PBE0": -51.5, "r²SCAN": -53.5, "PBEsol": -54.5}, "core's_part_of_a_in_HSE06_MHz": 4.69, "axial_b_MHz": {"HSE06": -7.13, "DD-PBE0": -6.99, "r²SCAN": -7.22, "PBEsol": -7.3}, "principal_values_in_HSE06_MHz": [-66.4, -45.1, -44.9], "axis_of_b_in_HSE06": "0.54 0.79 -0.30", "quadrupole_coupling_eQVzz/h_MHz": {"HSE06": -5.35, "DD-PBE0": -5.42, "r²SCAN": -5.13, "PBEsol": -5.14}, "η_in_HSE06": 0.46}, {"nucleus": "²⁹Si", "count": 1, "place_Å": "-2.17 2.88 -1.14", "from_the_nearest_atom_with_the_most_spin_Å": 3.08, "neighbours": "4 O at 1.59 to 1.64 Å", "spin_on_each_atom": {"HSE06": 0.008, "DD-PBE0": 0.007, "r²SCAN": 0.009, "PBEsol": 0.01}, "spin_in_its_sphere_in_HSE06": {"s": 0.002, "p": 0.004, "d": 0.003}, "isotropic_a_MHz": {"HSE06": -18.2, "DD-PBE0": -15.6, "r²SCAN": -19.2, "PBEsol": -22.5}, "axial_b_MHz": {"HSE06": -2.21, "DD-PBE0": -2.13, "r²SCAN": -2.26, "PBEsol": -2.27}, "principal_values_in_HSE06_MHz": [-22.6, -16.2, -15.8], "axis_of_b_in_HSE06": "-0.15 -0.26 0.95"}, {"nucleus": "¹⁷O", "count": 1, "place_Å": "-0.77 0.21 -0.59", "from_the_nearest_atom_with_the_most_spin_Å": 1.79, "neighbours": "1 Ge at 1.79 Å and 1 Hf at 1.92 Å", "spin_on_each_atom": {"HSE06": 0.026, "DD-PBE0": 0.023, "r²SCAN": 0.025, "PBEsol": 0.03}, "spin_in_its_sphere_in_HSE06": {"s": 0.001, "p": 0.019}, "isotropic_a_MHz": {"HSE06": -11.4, "DD-PBE0": -11.0, "r²SCAN": -12.0, "PBEsol": -12.9}, "core's_part_of_a_in_HSE06_MHz": 3.06, "axial_b_MHz": {"HSE06": -4.58, "DD-PBE0": -4.38, "r²SCAN": -4.57, "PBEsol": -4.81}, "principal_values_in_HSE06_MHz": [-20.6, -6.91, -6.76], "axis_of_b_in_HSE06": "0.46 0.74 0.49", "quadrupole_coupling_eQVzz/h_MHz": {"HSE06": -3.78, "DD-PBE0": -3.84, "r²SCAN": -3.62, "PBEsol": -3.61}, "η_in_HSE06": 0.34}, {"nucleus": "²⁹Si", "count": 1, "place_Å": "-2.84 0.51 2.56", "from_the_nearest_atom_with_the_most_spin_Å": 3.08, "neighbours": "4 O at 1.59 to 1.63 Å", "spin_on_each_atom": {"HSE06": 0.004, "DD-PBE0": 0.004, "r²SCAN": 0.004, "PBEsol": 0.005}, "spin_in_its_sphere_in_HSE06": {"s": 0.001, "p": 0.002, "d": 0.001}, "isotropic_a_MHz": {"HSE06": -10.1, "DD-PBE0": -8.39, "r²SCAN": -10.4, "PBEsol": -13.6}, "axial_b_MHz": {"HSE06": -0.8, "DD-PBE0": -0.75, "r²SCAN": -0.79, "PBEsol": -0.88}, "principal_values_in_HSE06_MHz": [-11.7, -9.57, -9.11], "axis_of_b_in_HSE06": "0.79 -0.56 -0.25"}], "agreement_between_methods": {"about": "Each is against HSE06. The overlap is 1 − Σ|s − s′|/Σ(|s| + |s′|) over all atoms, and is 1 where their spins are the same. The counts and the mean are over the shells above that have a principal value of 5 MHz or more in HSE06, and the mean is of the changes' sizes, in the principal value whose axis lies nearest to that of HSE06's largest.", "DD-PBE0": {"overlap_of_the_atoms'_spins": 0.98, "shells_with_the_same_sign_of_a": "7 of 7", "same_strongest_shell": true, "mean_change_in_the_largest_principal_value_percent": 6}, "r²SCAN": {"overlap_of_the_atoms'_spins": 0.99, "shells_with_the_same_sign_of_a": "7 of 7", "same_strongest_shell": true, "mean_change_in_the_largest_principal_value_percent": 3}, "PBEsol": {"overlap_of_the_atoms'_spins": 0.96, "shells_with_the_same_sign_of_a": "7 of 7", "same_strongest_shell": true, "mean_change_in_the_largest_principal_value_percent": 11}}, "host_crystal": {"space_group": "P3_221", "primitive_cell_Å": ["4.9192 0.0000 0.0000", "-2.4596 4.2602 0.0000", "0.0000 0.0000 5.4160"], "supercell_matrix": [[-2, 1, 0], [-2, -3, 0], [2, 1, 2]], "nearest_image_Å": 13}, "run_times": ["a rough start in PBEsol or PBEsol+U, an HSE06 relaxation, and the couplings in HSE06 and then in the three other methods, in VASP (144 atoms): 4,572 s on 16 vCPUs (Intel Xeon)."]}